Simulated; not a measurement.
{"formula": "CaSO4", "space_group": "Cmcm", "property": "point defect", "of": {"defect": "La on Ca's site"}, "method": {"name": "r²SCAN supercell at one k-point, searched from several starting structures in PBEsol, corrected for its size, and set against HSE06's band edges", "program": "VASP 6.6.1, with our DFT code for the band edges and the permittivity, and pydefect 0.10.1 for the correction", "known_error": "Twenty donors' levels were 0.15 eV from measured ones on average, but the seven deeper than 0.1 eV were 0.4 off and the worst 1.4; formation energies were 0.5 eV off for Schottky and Frenkel pairs, nearly all in halides, and a like calculation of neutral oxygen vacancies was 0.8 eV off."}, "notes": ["Charges from +1 to −3 were calculated, in a supercell of 72 atoms whose images lie 9.9 Å apart. There, at one mean-value k-point, away from Γ, VASP relaxed 18 defect structures with PBEsol, and then, with r²SCAN, the best at each charge that the defect held. A relaxation stops, often at its first step in the second functional, once it is predicted to gain under 4 meV more in the first or 8 meV in the second, and that gain is counted. One that runs out of steps may have up to 50 meV left. The size correction (after Kumagai and Oba) uses a static permittivity of 5.8 to 7.3 by axis.", "This La has its usual valence at a charge of +1, so at −1 and −3 the last electrons may be trapped on the host's atoms beside it. Only the nearest neighbours are listed, so longer bonds may be left out. HSE06 often makes so wide a gap too narrow, by a few tenths of an eV or, in the widest, by over 2 eV, so levels may lie further from one edge or both than is given, and one just inside the true gap may be missed. The edges' error also passes into the formation energies of charged states, and of those with a shallow or localised carrier.", "The remaining notes are on the crystal's structure and ground state.", "The gap in r²SCAN is typically 20 to 30% too narrow, by our tests."], "caution": "Some of these results are doubtful; see the notes after them.", "values": {"host_band_gap_eV": 8.09, "stable_charges": [1, -1, -3], "transition_levels": [{"charges": "+1/-1", "above_valence_band_eV": 5.21, "below_conduction_band_eV": 2.88}, {"charges": "-1/-3", "above_valence_band_eV": 6.0, "below_conduction_band_eV": 2.09}], "formation_energy_with_fermi_level_at_valence_band_top_eV": {"+1": -3.25, "-1": 7.18, "-3": 19.19}, "formation_energy_with_fermi_level_in_mid_gap_eV": 0.8, "growth_for_these_energies": {"favours_the_defect": "most", "chemical_potentials_from_elements_at_0_K_eV": {"La": -6.74, "Ca": -5.58}, "in_equilibrium_with": ["elemental S", "solid La₂(SO₄)₃ (structure by analogy)", "solid La₂O₂(SO₄) from the Materials Project"]}}, "structure": {"cell": {"a": 7.005, "b": 6.203, "c": 7.011}, "sites": [["Ca", "4c", 0, 0.1495, 0.25], ["S", "4c", 0, 0.6531, 0.25], ["O", "8f", 0, 0.2036, 0.5813], ["O", "8g", 0.1702, 0.512, 0.25]], "relaxed_in": "r²SCAN", "starting_structure": "a measured one from the Crystallography Open Database"}, "ground_state": {"method": "r²SCAN", "program": "our DFT code", "energy_above_hull_meV_per_atom": 0, "magnetic_order": "none"}, "notes_on_the_results": {"notes": ["Aligned by the mean electrostatic potential, HSE06's valence-band top lies 0.83 eV below r²SCAN's, and its conduction-band bottom 0.36 eV above r²SCAN's, whose gap is 6.90 eV with the supercell's settings. Unless it is said below, a deep level stays put while those edges move, so its depth changes by that edge's shift.", "The level (+1/−1) takes more than one electron at once (negative U), and there the charge 0 lies 1.13 eV higher. The level (−1/−3) takes more than one electron at once (negative U), and there the charge −2 lies 1.23 eV higher.", "At a charge of +1, it has 8 O at 2.39 to 2.56 Å, where Ca had 8 O at 2.35 to 2.55 Å. At a charge of −1, it has 7 O at 2.11 to 2.64 Å, where Ca had 8 O at 2.35 to 2.55 Å (of which 1 O is now 2.82 Å away), and lies 0.3 Å off the site, and one O atom has moved 1.1 Å off its site. At a charge of −3, it has 3 O at 2.14 to 2.74 Å, where Ca had 8 O at 2.35 to 2.55 Å (of which 5 O are now 2.70 to 2.84 Å away), and lies 0.4 Å off the site, and 2 O atoms have moved 1.3 Å off their sites.", "At a charge of −3 at least one starting structure didn't settle, or rearranged the whole cell, and is left out. Where La has a partly filled d or f shell, its levels are less sure, since r²SCAN misplaces such a shell.", "With the Fermi level at the valence-band top, the formation energy is 3.10 eV at a charge of 0 and 14.41 eV at −2. By these runs those charges are never stable.", "O₂ is taken as no richer than at 1000 K and 1 bar, and all else is at 0 K. With the Fermi level less than 3.25 eV above the valence-band top, or less than 1.70 eV below the conduction-band bottom, its energy is below zero, so it would form until it had pushed the Fermi level back."]}, "run_times": {"this_property": ["Our DFT code, r²SCAN single point (12 atoms, 72 k-points): 7 s on 4 vCPUs (AMD EPYC).", "Our DFT code, HSE06 single point (12 atoms, 32 k-points): 12 s on 16 vCPUs (AMD EPYC).", "Our DFT code, r²SCAN single point with band energies (12 atoms, 108 k-points, bands at 4 k-points): 8 s on 4 vCPUs (AMD EPYC).", "Our DFT code, r²SCAN DFPT Γ-point phonons, permittivity and Born charges with their ground state (12 atoms, 72 k-points, further k-points of its own for the field's response): 16 s on 16 vCPUs (AMD EPYC).", "pydefect, finite-size charge corrections, 19 runs: 2 to 3 s each on 4 vCPUs, summing to 48 s.", "Its runs, timed or not, include those on the perfect crystal, and any on an element, but not those behind its hull of competing phases."]}}